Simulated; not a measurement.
{"formula": "LiH", "space_group": "Fm-3m", "property": "point defect", "of": {"defect": "Pm on Li's site"}, "method": {"name": "r²SCAN supercell at one k-point, searched from several starting structures in PBEsol, corrected for its size, and set against HSE06's band edges, with the 4f electrons of Pm held in the core, as many as Pm³⁺ has", "program": "VASP 6.6.1, with our DFT code for the band edges and the permittivity, and pydefect 0.10.1 for the correction", "known_error": "This sort of defect wasn't checked systematically, but donors' levels deeper than 0.1 eV were 0.4 eV from measured ones on average, and anion vacancies' 0.6 eV; any level at which the 4f shell of Pm gains or loses an electron is missing, and so is any charge that needs one; formation energies were 0.5 eV off for Schottky and Frenkel pairs, nearly all in halides, and a like calculation of neutral oxygen vacancies was 0.8 eV off."}, "notes": ["Aligned by the mean electrostatic potential, HSE06's valence-band top lies 0.40 eV below r²SCAN's, and its conduction-band bottom 0.07 eV below r²SCAN's, whose gap is 3.64 eV with the supercell's settings. Unless it is said below, a deep level stays put while those edges move, so its depth changes by that edge's shift.", "The 4f electrons of Pm are held in the core, so any band edge, level or trapping that they would bring is left out.", "Each charge's spin was chosen at a k-point that splits degenerate levels, and in PBEsol unless another came close there, so a higher one may be the true one. Only the nearest neighbours are listed, so longer bonds may be left out. HSE06 often makes so wide a gap too narrow, by a few tenths of an eV or, in the widest, by over 2 eV, so levels may lie further from one edge or both than is given, and one just inside the true gap may be missed. The edges' error also passes into the formation energies of charged states, and of those with a shallow or localised carrier.", "The remaining notes are on the crystal's structure and ground state.", "The gap in r²SCAN is typically 20 to 30% too narrow, by our tests."], "caution": "Some of these results are doubtful; see the notes after them.", "structure": {"cell": {"a": 4.005}, "sites": [["Li", "4a", 0, 0, 0], ["H", "4b", 0.5, 0.5, 0.5]], "relaxed_in": "r²SCAN", "starting_structure": "a measured one, of the deuterated compound, from the Crystallography Open Database"}, "values": {"host_band_gap_eV": 3.97, "stable_charges": [2, 1, 0], "transition_levels": [{"charges": "+2/+1", "above_valence_band_eV": 2.58, "below_conduction_band_eV": 1.39}, {"charges": "+1/0", "above_valence_band_eV": 3.32, "below_conduction_band_eV": 0.65}], "formation_energy_with_fermi_level_at_valence_band_top_eV": {"+2": -2.55, "+1": 0.03, "0": 3.35, "-1": 7.6, "-2": 12.22}, "formation_energy_with_fermi_level_in_mid_gap_eV": 1.42, "growth_for_these_energies": {"favours_the_defect": "most", "chemical_potentials_from_elements_at_0_K_eV": {"Pm": -0.4, "Li": 0.0}, "in_equilibrium_with": ["elemental Li", "solid PmH₂ (structure by analogy)"]}, "unpaired_electrons_outside_4f_shells": {"+2": 0, "+1": 1, "0": 2}, "capture_of_a_carrier": {"charge_before": 1, "captures": "hole", "zero_phonon_line_eV": 2.58, "relaxation_energy_eV": 0.75, "mean_phonon_energy_meV": 123, "huang_rhys_factor": null, "classical_barrier_to_nonradiative_capture_eV": 1.1, "emission_peak_if_radiative_eV": 1.82, "emission_width_at_300_K_eV": 0.72}}, "ground_state": {"method": "r²SCAN", "program": "our DFT code", "energy_above_hull_meV_per_atom": 0, "magnetic_order": "none"}, "notes_on_the_results": {"notes": ["Charges from +2 to −2 were calculated, in a supercell of 96 atoms whose images lie 9.8 Å apart. There, at one mean-value k-point, away from Γ, VASP relaxed 20 defect structures with PBEsol, and then, with r²SCAN, the best at each charge that the defect held. A relaxation stops, often at its first step in the second functional, once it is predicted to gain under 4 meV more in the first or 8 meV in the second, and that gain is counted. One that runs out of steps may have up to 50 meV left. The size correction (after Kumagai and Oba) uses a static permittivity of 13.4.", "No negative state was found to be stable in the gap (though the crossing (0/−1) lies only 0.28 eV inside the conduction band).", "At a charge of +2, it has 8 H at 2.07 to 2.53 Å, where Li had 6 H at 2.00 Å, and lies 0.5 Å off the site, and 4 H atoms have moved 0.7 Å off their sites. At a charge of +1, with one unpaired electron and 74% of the atoms' spin on one Pm, it has 8 H at 2.15 to 2.56 Å, where Li had 6 H at 2.00 Å, and lies 0.4 Å off the site. At a charge of 0, with two unpaired electrons and 72% of the atoms' spin on one Pm, it has 6 H at 2.17 to 2.30 Å, where Li had 6 H at 2.00 Å.", "At a charge of +1 the defect can capture a hole from the valence-band top, which frees 2.58 eV. The atoms then move, by 5.7 amu^½ Å in mass-weighted distance, and give 0.75 eV to phonons, so the emission peaks at 1.82 eV. Of that relaxation, 0.43 eV is the correction for the cell's size, mostly for the ions' polarisation beyond it. The motion and its forces are only those within the cell. By the forces that set off that motion, the phonons' mean energy is 123 meV, and so the Huang–Rhys factor is 6.1. That makes the band 0.72 eV wide at half its height in the cold, and 0.72 eV at 300 K. The two states' parabolas cross 1.1 eV up, which is the classical barrier to capture without light. Any error in HSE06's gap passes into these energies. Stiff modes rule the phonons' mean energy, and far softer ones the atoms' motion, so that Huang–Rhys factor can't be trusted. This isn't the light of a transition within Pm's own d or f shells, which wasn't calculated. In our tests in GaN, this method's emission peaks were 0.15 to 0.9 eV too low.", "H₂ is taken as no richer than at 1000 K and 1 bar, and all else is at 0 K. With the Fermi level less than 1.27 eV above the valence-band top its energy is below zero, so it would form until it had pushed the Fermi level back.", "The remaining notes are on the crystal's structure and ground state.", "Its volume ends 5% smaller than in the measured structure from which it began, which is beyond the usual error."]}, "run_times": {"this_property": ["Our DFT code, r²SCAN single point (2 atoms, 8×8×8 k-mesh): 3 s on 4 vCPUs (Intel Xeon).", "Our DFT code, HSE06 single point with band energies (2 atoms, 7×7×7 k-mesh, bands at 1 k-point): 3 s on 16 vCPUs (Intel Xeon).", "Our DFT code, r²SCAN single point with band energies (2 atoms, 10×10×10 k-mesh, bands at 4 k-points): 3 s on 4 vCPUs (Intel Xeon).", "Our DFT code, r²SCAN DFPT Γ-point phonons, permittivity and Born charges with their ground state (2 atoms, 8×8×8 k-mesh, 12×12×12 k-mesh for the density and further k-points of its own for the field's response): 8 s on 4 vCPUs (Intel Xeon).", "pydefect, finite-size charge corrections, 20 runs: 2 to 3 s each on 4 vCPUs (Intel Xeon), summing to 45 s.", "Its runs, timed or not, include those on the perfect crystal, and any on an element, but not those behind its hull of competing phases."]}}